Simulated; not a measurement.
{"reaction": "HfI4 + H2O → HfI3(OH) + HI", "what": "Exchange of I in hafnium tetraiodide with H2O, in the gas", "ligands": {"OH": "hydroxo"}, "about": "Each species is calculated as one uncharged molecule in vacuum, in its lowest form found, whatever its form in a real solid, liquid or vapour. Molecules are chosen to fill series, and some have never been made.", "series": ["Exchange of I in MI4 with H2O, in the gas", "Exchange of X in HfX4 with H2O, in the gas", "Exchange of I in HfI4 with a co-reactant, in the gas"], "method": {"program": "The DFT code, in Gaussian basis sets, with all electrons and scalar relativity (X2C).", "structures": "Shapes, conformers and spins were searched with the learned potential OrbMol-v2. The lowest few of each spin were then relaxed in PBE0-D3(BJ), which also gave the harmonic vibrations. That used x2c-TZVPPall on C and H, and the energies' basis on other atoms.", "energies": "Single points on those structures, each with a search for lower electronic states, in x2c-TZVPPall (quadruple zeta from K on) with added diffuse functions, and with no counterpoise correction. Open shells are unrestricted, and so is a singlet where that lowers it. Each species has the spin that is lowest in ωB97M-V, which is the main method. ωB97M(2) is a double hybrid.", "CCSD(T)": "On restricted Hartree–Fock orbitals, in x2c-TZVPPall, plus MP2's change on going to x2c-QZVPPall with added diffuse functions. Hf to Hg instead have cc-pwCVTZ-PP and cc-pwCVQZ-PP, with core potentials. The valence is correlated, with any shells just under it, and the rest is frozen. It isn't extrapolated to a complete basis.", "thermal_terms": "An ideal gas at 1 bar, of rigid rotors with PBE0-D3(BJ)'s unscaled harmonic vibrations. The entropy of modes under about 100 cm⁻¹ is damped by Grimme's formula. Only one conformer counts, so entropies and free energies of floppy molecules are rough. All the methods share these terms, and the spin–orbit shift.", "charges_and_bond_orders": "Intrinsic charges and spin populations come from the DFT code's own form of intrinsic atomic orbitals, and bond orders are Wiberg–Mayer indices in similar orbitals.", "spin_orbit_coupling": "Its shift is that of self-consistent two-component PBE0, in a triple-zeta basis with spin–orbit core potentials on heavy atoms. A light degenerate radical has its first-order lowering instead, and a free F, Cl or Br atom has its hydride's shift plus that lowering (an atom's from the DFT code's built-in PBE atom)."}, "check_against_measurements": "This reaction counts as unchecked, as the check had too few cases like it. On 30 measured exchange enthalpies (nearly all the mean, per ligand, of replacing all of a centre's halides, methyls or hydrides with HF or water), ωB97M-V is off by a mean of 5 kJ/mol (11%), and passes the marks that were set beforehand.", "check_of_the_search": "Of 139 random reactions that were searched again, with 2.5 times the effort and other random starts, 0 of 263 species and 2 of 32 saddles came out over 4 kJ/mol lower. The largest fall in a barrier was 41 kJ/mol (13%). The reaction enthalpies moved by a mean of 0.1 kJ/mol (0.04%). That leaves out 1 whose repeat hadn't ended.", "products_less_reactants": {"enthalpy_at_298_K_kJ_per_mol": {"ωB97M-V": -11.2, "PBE0-D3(BJ)": 4.0, "r²SCAN-D4": -5.9, "ωB97M(2)": 2.7, "CCSD(T)": -3.4}, "agreement": "The 5 values leave its sign open, as at least one is within 4 kJ/mol of zero. They span 15 kJ/mol, or 135% of ωB97M-V's.", "its_parts_kJ_per_mol": {"ωB97M-V electronic energy": -0.2, "spin–orbit shift": 1.4, "PBE0-D3(BJ) zero-point energy": -11.8, "heating to 298 K": -0.5}, "PBE0-D3(BJ)_entropy_at_298_K_J_per_mol_K": 25, "ωB97M-V_Gibbs_energy_at_1_bar_kJ_per_mol": {"298 K": -19, "500 K": -26, "700 K": -33}, "D3(BJ)_dispersion's_part_of_PBE0's_value_kJ_per_mol": 6.5}, "barrier": {"path": "One step, in the reactant's spin, in which one molecule of the co-reactant binds to the centre, and passes a hydrogen to the leaving ligand's donor atom. No other mechanism was searched, and one may be faster. Any complex of the two reactants isn't calculated here. Where a Lewis acid meets a base such as NH3 or H2O, the barrier from their complex can be higher by 100 kJ/mol or more.", "search": "It's the lowest found in 16 tries with the learned potential OrbMol-v2, refined in PBE0-D3(BJ). It was followed downhill to both sides in PBE0-D3(BJ) too.", "check_against_measurements": "This kind of step is unchecked, as the check had no such case. A check on 9 measured activation energies (of β-hydride elimination from alkyls of B, Al and Ga, and of the decay of SiH4, Si2H6 and GeH4) missed its marks, as only 5 gave a saddle in PBE0. With ωB97M-V added for such saddles, 9 of the same cases give one, and ωB97M-V is off by a mean of 10 kJ/mol (6.3%), and most on Si2H6, whose saddle lies under its products. Its changes between like molecules are 83% off, and too few are clear for a verdict.", "from_the_separate_reactants_to_the_saddle_without_tunnelling": {"enthalpy_at_298_K_kJ_per_mol": {"ωB97M-V": 16.3, "PBE0-D3(BJ)": 16.6, "r²SCAN-D4": 10.2, "ωB97M(2)": 26.3, "CCSD(T)": 23.1}, "agreement": "The 5 values agree on its sign. They span 16 kJ/mol, or 98% of ωB97M-V's.", "its_parts_kJ_per_mol": {"ωB97M-V electronic energy": 29.8, "spin–orbit shift": 1.5, "PBE0-D3(BJ) zero-point energy": -11.1, "heating to 298 K": -3.8}, "PBE0-D3(BJ)_entropy_at_298_K_J_per_mol_K": -129, "ωB97M-V_Gibbs_energy_at_1_bar_kJ_per_mol": {"298 K": 55, "500 K": 82, "700 K": 108}, "D3(BJ)_dispersion's_part_of_PBE0's_value_kJ_per_mol": -8.9}, "saddle_in_PBE0-D3(BJ)": {"imaginary_wavenumber_cm⁻¹": 580, "breaking": [{"bond": "O–H", "length_Å": 1.432, "order": 0.23}, {"bond": "Hf–I", "length_Å": 3.263, "order": 0.29}], "forming": [{"bond": "I–H", "length_Å": 1.745, "order": 0.7}, {"bond": "Hf–O", "length_Å": 1.991, "order": 0.78}], "moving_hydrogen's_intrinsic_charge_e": 0.19, "centre's_intrinsic_charge_e": 1.01, "atoms_Å": "Hf 0.000 0.000 0.000; I -0.543 -2.619 -0.212; I 1.421 0.455 -2.236; I 1.768 0.631 1.918; I -2.360 0.209 2.244; O -1.443 1.304 -0.427; H -2.234 1.098 0.747; H -1.601 1.899 -1.162"}}, "rates": {"method": "Transition-state theory for this one path, with no tunnelling or recrossing, for a free precursor molecule in 100 Pa of the co-reactant. It's capped where the step or its reverse would outrun the collisions of hard spheres 5 Å across. Where the two bind by over about 90 kJ/mol, most of the precursor can be held as their complex, and reacts more slowly than this. It's the forward rate alone, in the high-pressure limit, so a small molecule at a reactor's pressure can be far slower, and a surface far faster. The rates aren't checked against measurements, and an error of 10 kJ/mol changes one 8-fold at 300 °C. The methods share their entropies, whose error can be tenfold too, and isn't in the spread.", "200 °C": {"log10_of_the_rate_per_s": {"ωB97M-V": 1.4, "PBE0-D3(BJ)": 1.3, "r²SCAN-D4": 2.0, "ωB97M(2)": 0.3, "CCSD(T)": 0.6}, "spread_across_methods_in_powers_of_ten": 1.8, "in_ωB97M-V": {"set_by": "the saddle", "ΔH_kJ_per_mol": 18, "log10_of_the_prefactor_of_exp(−ΔH/RT)_per_s": 3.3}}, "300 °C": {"log10_of_the_rate_per_s": {"ωB97M-V": 1.8, "PBE0-D3(BJ)": 1.7, "r²SCAN-D4": 2.3, "ωB97M(2)": 0.8, "CCSD(T)": 1.1}, "spread_across_methods_in_powers_of_ten": 1.5, "in_ωB97M-V": {"set_by": "the saddle", "ΔH_kJ_per_mol": 19, "log10_of_the_prefactor_of_exp(−ΔH/RT)_per_s": 3.5}}, "400 °C": {"log10_of_the_rate_per_s": {"ωB97M-V": 2.0, "PBE0-D3(BJ)": 2.0, "r²SCAN-D4": 2.5, "ωB97M(2)": 1.3, "CCSD(T)": 1.5}, "spread_across_methods_in_powers_of_ten": 1.2, "in_ωB97M-V": {"set_by": "the saddle", "ΔH_kJ_per_mol": 20, "log10_of_the_prefactor_of_exp(−ΔH/RT)_per_s": 3.6}}}, "species": [{"species": "HfI4", "name": "hafnium tetraiodide", "formula": "HfI4", "spin": "singlet", "starts_relaxed": {"by the learned potential": 16, "by DFT, until clearly higher": 3}, "in_PBE0-D3(BJ)": {"bonds_to_the_centre": [{"ligand": "I", "count": 4, "distances_Å": {"Hf–I": 2.661}, "bond_order": 1.19, "relaxed_force_constant_N_per_m": 181, "ligand's_intrinsic_charge_e": -0.2}], "angles_degrees": {"I–Hf–I": [109, 110]}, "centre's_charge_e": {"intrinsic": 0.8, "Bader": 2.05}, "dipole_moment_D": 0.0, "highest_filled_level_eV": -7.9, "orbital_gap_eV": 5.34, "zero_point_energy_kJ_per_mol": 6.4, "entropy_at_298_K_J_per_mol_K": 426, "strongest_harmonic_infrared_bands_[cm⁻¹,km/mol]": [[218, 96]], "atoms_Å": "Hf 0.000 0.000 0.000; I 0.635 -2.581 0.142; I 0.110 0.802 -2.535; I 1.719 1.421 1.453; I -2.465 0.364 0.937"}}, {"species": "H2O", "name": "water", "formula": "H2O", "smiles": "O", "spin": "singlet"}, {"species": "HfI3(OH)", "name": "hydroxotriiodohafnium", "formula": "HHfI3O", "spin": "singlet", "starts_relaxed": {"by the learned potential": 24, "by DFT, until clearly higher": 3}, "in_PBE0-D3(BJ)": {"bonds_to_the_centre": [{"ligand": "I", "count": 3, "distances_Å": {"Hf–I": 2.686}, "bond_order": 1.11, "relaxed_force_constant_N_per_m": 170, "ligand's_intrinsic_charge_e": -0.26}, {"ligand": "OH", "count": 1, "distances_Å": {"Hf–O": 1.861}, "bond_order": 1.18, "relaxed_force_constant_N_per_m": 502, "ligand's_intrinsic_charge_e": -0.27}], "angles_degrees": {"I–Hf–I": [110], "I–Hf–O": [109]}, "centre's_charge_e": {"intrinsic": 1.06, "Bader": 2.26}, "dipole_moment_D": 2.56, "highest_filled_level_eV": -7.65, "orbital_gap_eV": 5.61, "zero_point_energy_kJ_per_mol": 37.2, "entropy_at_298_K_J_per_mol_K": 434, "strongest_harmonic_infrared_bands_[cm⁻¹,km/mol]": [[127, 18], [176, 3], [227, 346], [750, 119], [4009, 396]], "atoms_Å": "Hf 0.000 0.000 0.000; I -0.178 -2.432 -1.126; I -2.408 0.774 0.904; I 1.773 -0.046 2.017; O 0.581 1.217 -1.284; H 0.878 1.837 -1.941"}}, {"species": "HI", "name": "hydrogen iodide", "formula": "HI", "smiles": "I", "spin": "singlet"}], "run_times": ["search over shapes, conformers and spins, with the learned potential OrbMol-v2, 4 runs (2 to 6 atoms): 10 to 32 s each on 4 vCPUs (AMD EPYC).", "PBE0-D3(BJ) relaxations and vibrations, in the DFT code, 2 runs (5 to 6 atoms): 535 to 729 s each on 8 vCPUs (AMD EPYC).", "single points in four functionals, with PBE0's charges and bond orders, in the DFT code, 3 runs (5 to 8 atoms): 87 to 131 s each on 8 vCPUs (AMD EPYC).", "PBE0-D3(BJ) relaxations and vibrations, in the DFT code, 2 runs (2 to 3 atoms): 7 to 9 s each on 4 vCPUs (AMD EPYC).", "single points in four functionals, with PBE0's charges and bond orders, in the DFT code, 2 runs (2 to 3 atoms): 8 to 13 s each on 4 vCPUs (AMD EPYC).", "PBE0 single points without and with spin–orbit coupling, in the DFT code, 2 runs (5 to 8 atoms): 9 to 12 s each on 8 vCPUs (AMD EPYC).", "CCSD(T) in a triple-zeta basis, and MP2 in a quadruple-zeta one, in the DFT code, 2 runs (5 to 6 atoms): 96 to 137 s each on 16 vCPUs (AMD EPYC).", "PBE0 single points without and with spin–orbit coupling, in the DFT code, 3 runs (2 to 6 atoms): 3 to 10 s each on 4 vCPUs (AMD EPYC).", "CCSD(T) in a triple-zeta basis, and MP2 in a quadruple-zeta one, in the DFT code, 2 runs (2 to 3 atoms): 3 s each on 4 vCPUs (AMD EPYC).", "search for the saddle point, with the learned potential OrbMol-v2 (8 atoms): 84 s on 4 vCPUs (AMD EPYC).", "PBE0-D3(BJ) saddle search and vibrations, in the DFT code (8 atoms): 963 s on 8 vCPUs (AMD EPYC).", "CCSD(T) in a triple-zeta basis, and MP2 in a quadruple-zeta one, in the DFT code (8 atoms): 168 s on 32 vCPUs (AMD EPYC)."]}